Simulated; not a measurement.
{"material": "amorphous SiO₂/largely crystalline HfO₂ with an oxide layer of 75% Ac and 25% Mg", "family": "dipole layers between amorphous silica and largely crystalline hafnia", "design": {"dopant": "Mg", "codopant": "Ac", "share": 75}, "added_cations_1e14_per_cm2": {"Ac": 5.44, "Mg": 1.81}, "method": "Learned potentials made this structure. NEP89 quenched the two films, and PET-MAD relaxed them, and then, with every mass set to 25 u, melted the middle of the stack at 5000 K, held it at 3200 K for 4.5 ps, cooled it to 1400 K in 9 ps and then to 100 K, and relaxed it. r²SCAN at 500 eV (PAW, Γ point, dipole correction) then relaxed it for up to 12 steps, towards 0.12 eV/Å. Atoms tagged 0 stayed where the potentials put them, and those tagged 2 moved as one body. The undoped stacks' and crystalline oxides' values were calculated beforehand in the DFT code, with the same PAW files. A threshold shift is the vacuum step of a blank, which is the same stack with a layer of HfO₂, less this stack's.", "check_against_measurements": "This method missed its check: for six elements, differences between mean shifts were 0.32 V off, where 0.25 was allowed and predicting no change gives 0.44. That supports a large change's direction, and not its size. The other quantities are unchecked. No measured shift was compared for Ac.", "limits": "There is no silicon channel, gate metal or fixed charge, and the layer was put at the interface by hand. The potentials have no explicit long-range electrostatics. PET-MAD's energies favour large dipoles more than r²SCAN's do, so it probably exaggerates differences between layers. The slab's free faces can set its gap. The melt's height is fixed by an assumed volume for each oxide, which the added thickness mostly repeats.", "note": "This is one small glass. Its step scatters from glass to glass by 0.6 to 1.2 V, depending on the layer, so only the mean of many is a prediction. A state's shares are as the DFT code divides it among the atoms, and another division would give other shares.", "zero_of_the_shifts": "The blank only adds HfO₂ to HfO₂, which should shift nothing, yet its vacuum step lies 0.26 ± 0.05 V from that of the stack with no layer, for an unknown cause. So the zero of these shifts is unsure by about that much, and those from the blank were mostly more negative than the measured ones.", "threshold_shift_of_all_cells_V": {"mean": -0.437, "standard_error": 0.076, "cells": 127, "mean_from_the_stack_with_no_layer": -0.168}, "r2SCAN": {"vacuum_step_hafnia_less_silica_eV": -0.299, "slab_gap_eV": 3.861, "highest_filled_state_shares": {"Si": 0.01, "O": 0.95, "Hf": 0.02, "Mg": 0.0, "Ac": 0.02}, "lowest_empty_state_shares": {"Si": 0.0, "O": 0.55, "Hf": 0.43, "Mg": 0.0, "Ac": 0.01}, "threshold_shift_V": -0.097, "largest_force_left_eV_per_angstrom": 0.078, "dopants": {"Ac": {"effective_coordination_number": 6.82, "oxygen_bond_angstrom": 2.599, "share_of_its_oxygens_on_Si": 0.48, "share_of_its_oxygens_on_Hf": 0.48}, "Mg": {"effective_coordination_number": 4.66, "oxygen_bond_angstrom": 2.09, "share_of_its_oxygens_on_Si": 0.6, "share_of_its_oxygens_on_Hf": 0.3}}, "Si_O_Si_bridges": 42, "oxygens_on_one_Si": 12, "O_O_bonds": 0}, "structure_from_the_learned_potentials": {"cell_angstrom": [10.5, 10.5, 30.0], "elements": "Si O O Si Si Si Si O O Si Si O Si O O O O O O Si O O Si O O O O Si O Si O Si O O O O O O Si O O O Si O Si O Si Si O Si O Si Si O O Si O O O O O O O Si O Si O O O O O O O O O O Hf O O O O O O Hf Hf O Hf Hf Hf Hf O Hf O O Hf Hf Hf O O O O O O Hf Hf O O O O O O O Hf O O Hf O O O O O Hf O Hf O O O O O O O Hf O Hf O Hf Hf O O O Hf O Hf Hf Mg O O O Mg O O Ac Ac Ac O O O Ac Ac O O Ac O", "tags": "1110011111001010100011011001101010001010101110000111001010011011011101011112112112111111121112112111212211211121221112212111221212211211211122111111111111111111111", "positions_angstrom": [[1.824, 9.345, 15.142], [4.247, 4.142, 10.728], [5.29, 8.088, 11.425], [3.596, 3.694, 6.436], [5.059, 10.08, 8.256], [7.476, 6.093, 12.171], [1.2, 5.55, 12.965], [8.625, 7.641, 18.396], [0.311, 4.624, 13.953], [1.54, 8.274, 12.345], [6.963, 6.134, 8.023], [6.933, 4.547, 8.314], [10.442, 0.115, 11.082], [4.485, 0.013, 5.045], [9.331, 0.6, 12.108], [4.47, 0.942, 7.559], [1.964, 3.097, 15.711], [0.477, 1.61, 7.703], [4.698, 9.013, 7.108], [1.615, 8.083, 6.894], [2.858, 2.155, 12.888], [10.276, 5.738, 9.214], [4.222, 6.594, 6.388], [10.25, 3.446, 10.859], [7.764, 3.276, 10.621], [10.227, 4.294, 7.045], [6.672, 10.283, 8.422], [4.027, 9.044, 11.026], [5.782, 2.527, 12.354], [5.058, 1.201, 6.042], [8.852, 5.247, 12.097], [3.952, 9.093, 5.644], [10.039, 10.5, 9.542], [4.401, 7.62, 5.108], [2.312, 8.982, 5.685], [0.42, 6.954, 6.822], [0.563, 7.065, 12.841], [8.428, 6.353, 7.32], [4.218, 3.101, 9.472], [5.656, 6.439, 7.131], [0.345, 9.16, 11.728], [4.059, 3.789, 7.983], [2.886, 1.304, 11.528], [3.287, 1.898, 10.066], [7.109, 3.178, 9.16], [4.502, 2.638, 5.592], [7.608, 0.792, 7.523], [0.862, 3.185, 7.52], [8.03, 2.126, 8.395], [6.8, 8.343, 10.617], [0.744, 0.188, 18.145], [0.605, 4.612, 10.092], [9.959, 5.845, 7.561], [2.048, 3.235, 6.419], [7.108, 9.85, 11.026], [10.395, 0.1, 7.956], [6.824, 7.334, 9.253], [1.39, 3.783, 8.946], [3.802, 5.15, 5.787], [4.271, 9.534, 9.524], [2.717, 8.078, 11.25], [8.996, 0.065, 7.094], [2.528, 5.77, 13.844], [5.296, 4.031, 12.002], [0.916, 9.347, 7.695], [8.887, 3.668, 11.689], [5.703, 2.46, 9.389], [3.737, 10.422, 11.836], [6.688, 1.162, 6.207], [1.434, 5.185, 11.376], [2.917, 7.122, 7.303], [7.896, 7.509, 11.523], [4.269, 2.912, 20.511], [9.52, 2.406, 19.82], [7.226, 2.355, 17.896], [6.76, 0.256, 24.955], [5.149, 5.432, 17.763], [6.671, 2.006, 20.3], [8.689, 6.032, 23.315], [9.55, 5.214, 20.173], [5.498, 1.088, 16.412], [9.954, 3.992, 22.573], [4.805, 4.624, 13.437], [7.634, 1.393, 16.002], [2.469, 10.422, 19.394], [0.695, 7.868, 18.853], [9.706, 9.445, 18.374], [5.17, 7.084, 20.419], [0.147, 2.356, 21.45], [5.287, 5.832, 23.824], [9.239, 7.626, 21.265], [5.555, 2.394, 22.059], [7.596, 0.318, 14.27], [3.6, 9.424, 23.783], [6.945, 10.38, 20.249], [10.288, 5.93, 22.017], [7.626, 7.61, 22.608], [3.701, 6.118, 19.16], [5.65, 0.027, 18.763], [3.582, 6.088, 16.445], [6.672, 4.834, 24.798], [8.93, 4.61, 17.672], [0.392, 7.533, 23.079], [5.52, 9.875, 23.764], [4.531, 10.0, 16.989], [6.521, 8.532, 20.977], [7.433, 2.699, 22.865], [6.141, 6.176, 21.957], [6.402, 6.006, 16.276], [3.749, 0.112, 20.911], [2.011, 2.496, 22.699], [3.631, 7.693, 21.465], [2.764, 0.567, 22.527], [6.085, 7.903, 23.935], [3.314, 8.904, 18.349], [9.926, 6.163, 18.533], [8.685, 7.428, 15.641], [6.405, 0.288, 22.147], [4.645, 4.119, 22.801], [5.901, 7.343, 18.498], [3.533, 6.564, 24.326], [2.822, 3.984, 21.65], [1.727, 8.089, 16.142], [7.222, 7.851, 16.908], [8.568, 9.29, 23.226], [9.912, 0.824, 22.67], [0.423, 10.069, 14.787], [8.924, 2.42, 24.904], [8.954, 10.04, 20.109], [1.86, 5.658, 22.292], [4.48, 1.31, 23.351], [8.021, 3.596, 19.204], [8.708, 2.888, 13.06], [8.202, 0.948, 23.785], [3.326, 1.259, 18.255], [10.186, 9.345, 22.023], [8.326, 4.075, 24.0], [1.487, 3.445, 20.268], [1.063, 5.522, 17.442], [6.279, 4.632, 19.286], [2.483, 7.691, 23.082], [1.478, 9.622, 22.831], [5.205, 2.197, 18.678], [2.401, 7.127, 17.831], [7.35, 1.184, 12.359], [8.207, 9.929, 17.138], [1.145, 0.552, 20.826], [4.561, 3.56, 17.368], [1.921, 5.059, 15.608], [7.092, 6.482, 13.676], [5.597, 8.696, 15.962], [0.436, 1.997, 13.946], [0.89, 2.659, 17.79], [8.377, 4.754, 15.138], [1.29, 0.968, 11.349], [9.509, 2.238, 15.982], [3.017, 10.346, 15.646], [4.397, 2.603, 14.805], [4.665, 6.862, 14.28], [6.33, 5.227, 11.483], [6.838, 3.018, 15.2], [8.847, 8.894, 13.695], [2.364, 8.762, 13.67]]}, "structure_after_r2SCAN": {"cell_angstrom": [10.5, 10.5, 30.0], "elements": "Si O O Si Si Si Si O O Si Si O Si O O O O O O Si O O Si O O O O Si O Si O Si O O O O O O Si O O O Si O Si O Si Si O Si O Si Si O O Si O O O O O O O Si O Si O O O O O O O O O O Hf O O O O O O Hf Hf O Hf Hf Hf Hf O Hf O O Hf Hf Hf O O O O O O Hf Hf O O O O O O O Hf O O Hf O O O O O Hf O Hf O O O O O O O Hf O Hf O Hf Hf O O O Hf O Hf Hf Mg O O O Mg O O Ac Ac Ac O O O Ac Ac O O Ac O", "tags": "1110011111001010100011011001101010001010101110000111001010011011011101011112112112111111121112112111212211211121221112212111221212211211211122111111111111111111111", "positions_angstrom": [[1.832, 9.211, 15.032], [4.227, 4.094, 10.722], [5.276, 8.055, 11.388], [3.596, 3.694, 6.436], [5.059, 10.08, 8.256], [7.438, 6.075, 12.142], [1.187, 5.481, 12.914], [8.54, 7.459, 18.359], [0.299, 4.525, 13.87], [1.525, 8.179, 12.246], [6.963, 6.134, 8.023], [6.933, 4.547, 8.314], [10.418, 0.016, 11.04], [4.485, 0.013, 5.045], [9.338, 0.492, 12.095], [4.47, 0.942, 7.559], [1.952, 2.933, 15.604], [0.477, 1.61, 7.703], [4.698, 9.013, 7.108], [1.615, 8.083, 6.894], [2.798, 2.132, 12.765], [10.262, 5.735, 9.206], [4.222, 6.594, 6.388], [10.242, 3.447, 10.851], [7.759, 3.31, 10.583], [10.227, 4.294, 7.045], [6.672, 10.283, 8.422], [4.005, 8.997, 10.985], [5.791, 2.454, 12.272], [5.058, 1.201, 6.042], [8.799, 5.197, 12.143], [3.952, 9.093, 5.644], [9.971, 10.462, 9.509], [4.401, 7.62, 5.108], [2.312, 8.982, 5.685], [0.42, 6.954, 6.822], [0.543, 6.993, 12.794], [8.428, 6.353, 7.32], [4.212, 3.074, 9.461], [5.656, 6.439, 7.131], [0.323, 9.042, 11.617], [4.059, 3.789, 7.983], [2.852, 1.248, 11.438], [3.274, 1.849, 9.983], [7.098, 3.176, 9.145], [4.502, 2.638, 5.592], [7.608, 0.792, 7.523], [0.862, 3.185, 7.52], [8.03, 2.126, 8.395], [6.787, 8.314, 10.596], [0.701, -0.034, 18.055], [0.594, 4.606, 10.079], [9.959, 5.845, 7.561], [2.048, 3.235, 6.419], [7.086, 9.819, 10.994], [10.395, 0.1, 7.956], [6.8, 7.332, 9.218], [1.39, 3.783, 8.946], [3.802, 5.15, 5.787], [4.258, 9.511, 9.494], [2.695, 8.019, 11.131], [8.996, 0.065, 7.094], [2.515, 5.683, 13.772], [5.286, 3.962, 11.992], [0.916, 9.347, 7.695], [8.871, 3.635, 11.675], [5.7, 2.446, 9.356], [3.713, 10.379, 11.786], [6.688, 1.162, 6.207], [1.457, 5.177, 11.318], [2.917, 7.122, 7.303], [7.904, 7.454, 11.445], [4.154, 2.648, 20.409], [9.436, 2.184, 19.707], [7.219, 2.111, 17.829], [6.641, 0.002, 24.838], [5.063, 5.215, 17.644], [6.592, 1.752, 20.217], [8.571, 5.778, 23.198], [9.474, 4.997, 20.039], [5.469, 0.927, 16.405], [9.835, 3.738, 22.457], [4.822, 4.513, 13.44], [7.619, 1.23, 15.933], [2.408, 10.181, 19.284], [0.626, 7.664, 18.739], [9.65, 9.242, 18.268], [5.057, 6.876, 20.313], [0.056, 2.096, 21.331], [5.169, 5.578, 23.708], [9.12, 7.369, 21.165], [5.432, 2.135, 21.934], [7.536, 0.178, 14.19], [3.482, 9.169, 23.666], [6.89, 10.154, 20.145], [10.178, 5.669, 21.907], [7.508, 7.356, 22.492], [3.621, 5.901, 19.043], [5.62, -0.23, 18.672], [3.524, 5.892, 16.362], [6.554, 4.579, 24.682], [8.8, 4.454, 17.568], [0.274, 7.279, 22.962], [5.401, 9.62, 23.648], [4.487, 9.828, 16.912], [6.427, 8.298, 20.877], [7.315, 2.444, 22.749], [6.013, 5.923, 21.831], [6.328, 5.825, 16.183], [3.666, -0.172, 20.825], [1.893, 2.241, 22.583], [3.489, 7.458, 21.34], [2.646, 0.313, 22.411], [5.967, 7.648, 23.818], [3.295, 8.676, 18.253], [9.838, 5.977, 18.402], [8.706, 7.186, 15.672], [6.287, 0.034, 22.031], [4.527, 3.865, 22.685], [5.866, 7.066, 18.43], [3.415, 6.309, 24.21], [2.716, 3.73, 21.544], [1.758, 7.942, 16.023], [7.163, 7.625, 16.851], [8.45, 9.035, 23.11], [9.794, 0.57, 22.553], [0.424, 9.911, 14.676], [8.806, 2.165, 24.788], [8.903, 9.805, 20.025], [1.742, 5.404, 22.176], [4.362, 1.055, 23.235], [7.965, 3.407, 19.1], [8.678, 2.785, 12.993], [8.084, 0.694, 23.669], [3.302, 1.013, 18.183], [10.067, 9.086, 21.911], [8.208, 3.821, 23.883], [1.376, 3.238, 20.163], [0.982, 5.34, 17.32], [6.144, 4.282, 19.161], [2.365, 7.437, 22.966], [1.36, 9.368, 22.714], [5.187, 2.008, 18.537], [2.331, 6.926, 17.712], [7.351, 1.077, 12.327], [8.175, 9.728, 17.024], [1.092, 0.351, 20.721], [4.499, 3.344, 17.229], [1.873, 4.884, 15.485], [7.075, 6.529, 13.628], [5.573, 8.529, 15.907], [0.424, 1.889, 13.85], [0.855, 2.469, 17.686], [8.327, 4.631, 15.034], [1.279, 0.86, 11.224], [9.491, 2.056, 15.916], [3.02, 10.214, 15.531], [4.379, 2.414, 14.731], [4.624, 6.788, 14.218], [6.286, 5.204, 11.468], [6.82, 2.838, 15.152], [8.842, 8.764, 13.696], [2.388, 8.654, 13.552]]}, "run_times": ["melt and quench of 2 cells with the learned potential PET-MAD, 64 runs (163 atoms): 2,132 to 4,833 s each on 4 vCPUs (AMD EPYC, Intel Xeon).", "r²SCAN relaxation, 127 runs (163 atoms): 269 to 2,180 s each on 16 vCPUs (AMD EPYC, Intel Xeon).", "HSE06 single point, 4 runs (163 atoms): 701 to 1,604 s each on 16 vCPUs (AMD EPYC, Intel Xeon)."]}